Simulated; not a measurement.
{"material": "amorphous SiO₂/largely crystalline HfO₂ with an oxide layer of 75% Li and 25% Pr", "family": "dipole layers between amorphous silica and largely crystalline hafnia", "design": {"dopant": "Pr", "codopant": "Li", "share": 75}, "added_cations_1e14_per_cm2": {"Li": 5.44, "Pr": 1.81}, "method": "Learned potentials made this structure. NEP89 quenched the two films, and PET-MAD relaxed them, and then, with every mass set to 25 u, melted the middle of the stack at 5000 K, held it at 3200 K for 4.5 ps, cooled it to 1400 K in 9 ps and then to 100 K, and relaxed it. r²SCAN in our DFT code at 500 eV (PAW, Γ point, dipole correction) then relaxed it for up to 12 steps, towards 0.12 eV/Å. Atoms tagged 0 stayed where the potentials put them, and those tagged 2 moved as one body. The undoped stacks' and crystalline oxides' values were calculated beforehand in our DFT code, with the same PAW files. A threshold shift is the vacuum step of a blank, which is the same stack with a layer of HfO₂, less this stack's. The learned potential is poor for open 4f shells, so it melted La in place of Pr, and only the DFT relaxation tells the two apart. There Pr is trivalent, with its 4f electrons held in the core, so their levels are left out of the gap.", "check_against_measurements": "This method missed its check: for six elements, differences between mean shifts were 0.32 V off, where 0.25 was allowed and predicting no change gives 0.44. That supports a large change's direction, and not its size. The other quantities are unchecked. No measured shift was compared for Li. No measured shift was compared for Pr.", "limits": "There is no silicon channel, gate metal or fixed charge, and the layer was put at the interface by hand. The potentials have no explicit long-range electrostatics. PET-MAD's energies favour large dipoles more than r²SCAN's do, so it probably exaggerates differences between layers. The slab's free faces can set its gap. The melt's height is fixed by an assumed volume for each oxide, which the added thickness mostly repeats.", "note": "This is one small glass. Its step scatters from glass to glass by 0.6 to 1.2 V, depending on the layer, so only the mean of many is a prediction. A state's shares are as our DFT code divides it among the atoms, and another division would give other shares.", "caution": "Some of these results are doubtful; see the notes after them.", "zero_of_the_shifts": "The blank only adds HfO₂ to HfO₂, which should shift nothing, yet its vacuum step lies 0.26 ± 0.05 V from that of the stack with no layer, for an unknown cause. So the zero of these shifts is unsure by about that much, and those from the blank were mostly more negative than the measured ones.", "threshold_shift_of_all_cells_V": {"mean": -0.906, "standard_error": 0.068, "cells": 128, "mean_from_the_stack_with_no_layer": -0.641}, "r2SCAN": {"vacuum_step_hafnia_less_silica_eV": -0.367, "slab_gap_eV": 4.168, "highest_filled_state_shares": {"O": 0.95, "Si": 0.0, "Hf": 0.05, "Li": 0.0, "Pr": 0.0}, "lowest_empty_state_shares": {"O": 0.59, "Si": 0.2, "Hf": 0.14, "Li": 0.05, "Pr": 0.02}, "threshold_shift_V": -1.002, "largest_force_left_eV_per_angstrom": 0.09, "dopants": {"Li": {"effective_coordination_number": 3.02, "oxygen_bond_angstrom": 1.948, "share_of_its_oxygens_on_Si": 0.6, "share_of_its_oxygens_on_Hf": 0.53}, "Pr": {"effective_coordination_number": 4.27, "oxygen_bond_angstrom": 2.342, "share_of_its_oxygens_on_Si": 0.33, "share_of_its_oxygens_on_Hf": 0.78}}, "Si_O_Si_bridges": 41, "oxygens_on_one_Si": 14, "O_O_bonds": 0}, "structure_from_the_learned_potentials": {"cell_angstrom": [10.5, 10.5, 28.0], "elements": "O O Si O O O O Si Si O O Si O O O Si O O Si Si Si O O Si O O O Si O O Si Si O O O O O Si Si O O O Si Si O O Si O O Si O O O O O O O O O Si O Si Si O O O O Si Si O O Si Hf O O O Hf Hf O O O Hf O Hf O Hf Hf O O Hf Hf O O O O Hf O O O O Hf Hf O Hf Hf O O O O O O O O O Hf Hf Hf Hf O O O O O Hf O O Hf O O O O Hf O O O Hf Hf O O O Hf O O O O Li O O O Li Li Li O Pr Pr O Li Li", "tags": "10001011101011000110110111110011001110110101000100010101111001010000100011221212111121222222212221121212211211221112122212211111111212221122122111111111111111", "positions_angstrom": [[0.07, 2.444, 11.89], [0.514, 7.755, 8.051], [7.578, 5.099, 6.089], [5.448, 2.96, 7.444], [0.625, 10.328, 12.118], [6.96, 9.418, 5.872], [0.503, 8.771, 14.213], [1.396, 5.263, 13.779], [2.8, 0.431, 9.514], [1.35, 4.02, 5.505], [2.892, 9.563, 13.175], [0.034, 3.964, 6.489], [1.486, 1.214, 10.034], [5.267, 0.232, 12.61], [3.249, 5.728, 5.735], [6.077, 6.374, 8.343], [7.47, 6.648, 5.516], [9.569, 6.157, 9.48], [1.108, 1.296, 11.619], [3.808, 7.034, 6.499], [6.532, 3.371, 10.506], [6.224, 3.082, 12.048], [5.039, 7.69, 5.67], [8.214, 3.324, 15.468], [1.764, 5.181, 12.137], [9.336, 2.259, 15.113], [7.473, 2.178, 9.853], [5.045, 7.141, 12.537], [6.71, 7.757, 7.776], [0.316, 5.029, 7.681], [7.779, 0.662, 9.383], [3.686, 0.159, 12.258], [4.504, 6.445, 7.873], [2.979, 3.756, 7.576], [7.771, 0.557, 16.898], [3.611, 10.216, 10.709], [7.851, 4.402, 10.51], [4.164, 3.02, 8.4], [8.19, 6.016, 10.369], [10.479, 5.899, 14.086], [4.05, 3.232, 5.252], [1.802, 6.192, 9.742], [5.555, 2.891, 5.837], [1.337, 9.078, 12.872], [9.461, 0.794, 8.683], [3.743, 1.508, 8.809], [9.966, 0.881, 7.154], [7.427, 10.274, 10.74], [0.534, 10.145, 6.841], [2.902, 4.169, 5.985], [2.411, 9.718, 8.58], [6.652, 6.423, 9.849], [6.595, 4.036, 5.325], [5.918, 5.782, 12.755], [0.008, 2.388, 6.877], [7.488, 9.67, 13.501], [5.914, 8.33, 11.829], [3.771, 6.818, 11.548], [1.356, 7.799, 11.869], [0.559, 6.25, 8.692], [9.084, 4.483, 5.924], [6.62, 9.772, 12.153], [1.488, 8.949, 7.495], [5.054, 3.633, 9.733], [8.576, 0.774, 6.344], [6.12, 1.372, 5.662], [6.996, 5.216, 7.625], [7.029, 0.372, 6.598], [2.197, 6.526, 11.309], [2.605, 8.134, 6.609], [6.599, 0.377, 8.222], [6.583, 7.89, 6.152], [9.112, 0.47, 18.378], [0.245, 8.323, 18.394], [6.486, 5.564, 22.74], [1.567, 0.316, 20.934], [3.765, 3.866, 18.491], [2.678, 9.062, 21.215], [2.024, 7.421, 16.602], [9.344, 3.814, 20.735], [10.301, 2.23, 18.151], [1.773, 7.061, 18.541], [10.414, 10.338, 16.881], [9.52, 3.981, 18.62], [4.044, 2.066, 22.704], [0.322, 8.541, 16.196], [0.092, 0.312, 22.321], [4.097, 0.316, 20.74], [9.292, 2.065, 22.695], [2.681, 2.065, 21.224], [7.928, 5.563, 21.212], [9.291, 5.568, 22.691], [6.487, 9.058, 22.74], [2.74, 2.287, 19.113], [1.235, 2.064, 22.748], [5.342, 0.31, 22.324], [4.094, 3.812, 20.74], [0.028, 5.705, 18.448], [8.351, 4.198, 16.876], [6.813, 3.811, 20.933], [5.119, 8.423, 18.264], [5.341, 7.31, 22.318], [3.033, 8.709, 18.947], [5.342, 3.811, 22.325], [7.93, 2.062, 21.217], [7.996, 5.494, 19.054], [2.619, 5.392, 19.198], [1.564, 3.813, 20.934], [5.733, 5.459, 15.57], [5.342, 10.457, 18.147], [9.342, 7.312, 20.728], [6.814, 0.312, 20.93], [3.058, 4.541, 16.682], [2.678, 6.022, 14.365], [6.003, 4.074, 13.781], [0.089, 3.813, 22.323], [6.471, 5.451, 17.471], [2.678, 5.565, 21.218], [1.234, 5.566, 22.742], [9.346, 0.317, 20.733], [4.634, 6.315, 17.828], [4.092, 7.311, 20.734], [6.487, 2.06, 22.744], [6.269, 1.707, 17.555], [2.023, 1.33, 15.893], [8.274, 9.186, 19.1], [2.988, 2.966, 15.47], [9.174, 7.521, 16.391], [6.893, 7.433, 17.824], [4.51, 8.536, 16.437], [4.29, 2.177, 16.978], [0.089, 7.313, 22.315], [4.224, 3.239, 13.975], [1.561, 7.314, 20.923], [4.044, 9.061, 22.69], [7.928, 9.062, 21.21], [3.94, 6.623, 15.753], [7.808, 2.032, 19.021], [6.812, 7.312, 20.922], [1.236, 9.06, 22.74], [8.927, 7.352, 18.493], [9.293, 9.064, 22.685], [4.042, 5.566, 22.695], [6.695, 2.67, 15.565], [4.746, 7.613, 14.064], [10.294, 2.946, 13.658], [8.014, 4.403, 14.244], [8.505, 6.726, 11.753], [5.782, 3.751, 18.286], [2.894, 3.414, 12.585], [8.212, 0.528, 14.936], [0.204, 1.603, 16.224], [1.481, 3.689, 14.214], [2.826, 0.444, 17.846], [8.47, 6.862, 13.904], [2.671, 1.499, 12.32], [9.304, 3.057, 10.65], [5.349, 9.186, 14.81]]}, "structure_after_r2SCAN": {"cell_angstrom": [10.5, 10.5, 28.0], "elements": "O O Si O O O O Si Si O O Si O O O Si O O Si Si Si O O Si O O O Si O O Si Si O O O O O Si Si O O O Si Si O O Si O O Si O O O O O O O O O Si O Si Si O O O O Si Si O O Si Hf O O O Hf Hf O O O Hf O Hf O Hf Hf O O Hf Hf O O O O Hf O O O O Hf Hf O Hf Hf O O O O O O O O O Hf Hf Hf Hf O O O O O Hf O O Hf O O O O Hf O O O Hf Hf O O O Hf O O O O Li O O O Li Li Li O Pr Pr O Li Li", "tags": "10001011101011000110110111110011001110110101000100010101111001010000100011221212111121222222212221121212211211221112122212211111111212221122122111111111111111", "positions_angstrom": [[0.056, 2.521, 11.789], [0.514, 7.755, 8.051], [7.578, 5.099, 6.089], [5.448, 2.96, 7.444], [0.578, 10.383, 11.982], [6.96, 9.418, 5.872], [0.382, 8.821, 14.038], [1.318, 5.388, 13.676], [2.783, 0.445, 9.499], [1.35, 4.02, 5.505], [2.799, 9.631, 13.148], [0.034, 3.964, 6.489], [1.475, 1.269, 9.957], [5.207, 0.256, 12.621], [3.249, 5.728, 5.735], [6.077, 6.374, 8.343], [7.47, 6.648, 5.516], [9.579, 6.15, 9.472], [1.076, 1.356, 11.535], [3.808, 7.034, 6.499], [6.551, 3.412, 10.466], [6.254, 3.063, 11.992], [5.039, 7.69, 5.67], [8.175, 3.448, 15.29], [1.701, 5.258, 12.038], [9.276, 2.36, 14.945], [7.499, 2.262, 9.743], [5.048, 7.204, 12.375], [6.71, 7.757, 7.776], [0.316, 5.029, 7.681], [7.783, 0.715, 9.364], [3.625, 0.212, 12.248], [4.504, 6.445, 7.873], [2.979, 3.756, 7.576], [7.716, 0.71, 16.708], [3.575, 10.244, 10.708], [7.858, 4.46, 10.528], [4.164, 3.02, 8.4], [8.19, 6.077, 10.366], [10.398, 5.998, 13.971], [4.05, 3.232, 5.252], [1.845, 6.192, 9.662], [5.555, 2.891, 5.837], [1.274, 9.132, 12.745], [9.461, 0.794, 8.683], [3.743, 1.508, 8.809], [9.966, 0.881, 7.154], [7.411, 10.395, 10.749], [0.534, 10.145, 6.841], [2.902, 4.169, 5.985], [2.411, 9.718, 8.58], [6.637, 6.431, 9.84], [6.595, 4.036, 5.325], [5.947, 5.868, 12.601], [0.008, 2.388, 6.877], [7.395, 9.63, 13.464], [5.858, 8.422, 11.645], [3.782, 6.826, 11.406], [1.379, 7.882, 11.713], [0.559, 6.25, 8.692], [9.084, 4.483, 5.924], [6.567, 9.82, 12.098], [1.488, 8.949, 7.495], [5.054, 3.661, 9.713], [8.576, 0.774, 6.344], [6.12, 1.372, 5.662], [6.996, 5.216, 7.625], [7.029, 0.372, 6.598], [2.202, 6.576, 11.219], [2.605, 8.134, 6.609], [6.599, 0.377, 8.222], [6.583, 7.89, 6.152], [9.064, 0.646, 18.182], [0.18, 8.478, 18.2], [6.433, 5.745, 22.53], [1.514, 0.497, 20.724], [3.709, 4.046, 18.3], [2.625, 9.244, 21.006], [1.975, 7.597, 16.419], [9.291, 3.995, 20.526], [10.243, 2.408, 17.958], [1.716, 7.24, 18.356], [10.38, 10.503, 16.71], [9.478, 4.157, 18.42], [3.991, 2.247, 22.495], [0.27, 8.702, 16.03], [0.039, 0.494, 22.112], [4.044, 0.498, 20.53], [9.24, 2.247, 22.486], [2.628, 2.247, 21.015], [7.875, 5.744, 21.003], [9.238, 5.75, 22.482], [6.435, 9.24, 22.531], [2.682, 2.468, 18.907], [1.182, 2.245, 22.539], [5.29, 0.491, 22.116], [4.042, 3.994, 20.531], [-0.025, 5.873, 18.239], [8.299, 4.341, 16.68], [6.761, 3.992, 20.724], [5.071, 8.575, 18.056], [5.288, 7.492, 22.109], [2.983, 8.895, 18.735], [5.289, 3.993, 22.116], [7.877, 2.244, 21.008], [7.937, 5.663, 18.848], [2.565, 5.566, 18.989], [1.512, 3.995, 20.725], [5.711, 5.598, 15.385], [5.276, 10.614, 17.938], [9.289, 7.494, 20.519], [6.761, 0.493, 20.721], [3.038, 4.707, 16.469], [2.589, 6.208, 14.198], [5.958, 4.168, 13.653], [0.036, 3.995, 22.114], [6.421, 5.602, 17.295], [2.625, 5.746, 21.009], [1.181, 5.747, 22.533], [9.293, 0.498, 20.524], [4.592, 6.468, 17.648], [4.039, 7.492, 20.525], [6.434, 2.241, 22.535], [6.22, 1.856, 17.368], [1.992, 1.445, 15.696], [8.213, 9.362, 18.893], [2.952, 3.088, 15.302], [9.117, 7.692, 16.199], [6.84, 7.593, 17.601], [4.471, 8.675, 16.231], [4.26, 2.33, 16.774], [0.036, 7.494, 22.106], [4.148, 3.413, 13.777], [1.508, 7.495, 20.714], [3.992, 9.243, 22.481], [7.875, 9.244, 21.001], [3.885, 6.755, 15.575], [7.752, 2.197, 18.818], [6.759, 7.494, 20.714], [1.183, 9.242, 22.531], [8.856, 7.529, 18.297], [9.24, 9.245, 22.476], [3.99, 5.747, 22.486], [6.644, 2.811, 15.375], [4.729, 7.7, 13.881], [10.246, 3.077, 13.526], [7.987, 4.521, 14.067], [8.494, 6.914, 11.664], [5.725, 3.905, 18.09], [2.766, 3.516, 12.449], [8.177, 0.597, 14.8], [0.182, 1.751, 16.048], [1.411, 3.82, 14.119], [2.838, 0.604, 17.666], [8.37, 6.948, 13.848], [2.621, 1.56, 12.263], [9.304, 3.143, 10.574], [5.327, 9.299, 14.612]]}, "notes_on_the_results": {"known_limit": "Where our DFT code holds a lanthanide's 4f shell in the core, it uses pslibrary's PAW files with an added f projector. That projector was set by agreement with VASP, so a repeat in VASP isn't wholly independent. "}, "run_times": ["melt and quench of 2 cells with the learned potential PET-MAD, 64 runs (158 atoms): 2,025 to 6,160 s each on 4 vCPUs (AMD EPYC, Intel Xeon).", "r²SCAN relaxation in our DFT code, 128 runs (158 atoms): 114 to 981 s each on 16 vCPUs (AMD EPYC, Intel Xeon).", "HSE06 single point in our DFT code, 4 runs (158 atoms): 711 to 928 s each on 16 vCPUs (Intel Xeon)."]}